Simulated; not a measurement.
{"material": "amorphous SiO₂/largely crystalline HfO₂ with an oxide layer of Lu, at 3.6×10¹⁴ cations/cm²", "family": "thinner and thicker dipole layers between amorphous silica and largely crystalline hafnia", "design": {"dopant": "Lu", "codopant": null, "share": 50, "cations": 4}, "added_cations_1e14_per_cm2": {"Lu": 3.63}, "method": "Learned potentials made this structure. NEP89 quenched the two films, and PET-MAD relaxed them, and then, with every mass set to 25 u, melted the middle of the stack at 5000 K, held it at 3200 K for 4.5 ps, cooled it to 1400 K in 9 ps and then to 100 K, and relaxed it. r²SCAN at 500 eV (PAW, Γ point, dipole correction) then relaxed it for up to 12 steps, towards 0.12 eV/Å. Atoms tagged 0 stayed where the potentials put them, and those tagged 2 moved as one body. The undoped stacks' and crystalline oxides' values were calculated beforehand in the DFT code, with the same PAW files. A threshold shift is the vacuum step of a blank, which is the same stack with a layer of HfO₂, less this stack's. The blank's layer has as many cations as this one. What HSE06 adds to the blank is taken from a blank with eight. No cell was tested for whether bonds still join the silica to the hafnia.", "check_against_measurements": "At this dose the method failed its check. With La, Al and Y, mean shifts from the blank were 0.165 V off, where predicting no shift gives 0.166, though the three came out in the measured order. From the stack with no layer, which wasn't the check's zero, they were 0.05 V off. The measured values were interpolated or scaled from other doses, and the other elements and quantities are unchecked at this one. No measured shift was compared for Lu.", "limits": "There is no silicon channel, gate metal or fixed charge, and the layer was put at the interface by hand. The potentials have no explicit long-range electrostatics. PET-MAD's energies favour large dipoles more than r²SCAN's do, so it probably exaggerates differences between layers. The slab's free faces can set its gap. The melt's height is fixed by an assumed volume for each oxide, which the added thickness mostly repeats.", "note": "This is one small glass. Its step scatters from glass to glass by 0.6 to 1.2 V, depending on the layer, so only the mean of many is a prediction. A state's shares are as the DFT code divides it among the atoms, and another division would give other shares.", "zero_of_the_shifts": "The blank only adds HfO₂ to HfO₂, which should shift nothing, yet its vacuum step lies 0.21 ± 0.05 V from that of the stack with no layer, for an unknown cause. So the zero of these shifts is unsure by about that much, and those from the blank were mostly more negative than the measured ones. This layer's mean shift is negative from the blank and positive from the stack with no layer, so the calculation doesn't show which way it moves a threshold.", "threshold_shift_of_all_cells_V": {"mean": -0.047, "standard_error": 0.087, "cells": 128, "mean_from_the_stack_with_no_layer": 0.166}, "r2SCAN": {"vacuum_step_hafnia_less_silica_eV": -1.219, "slab_gap_eV": 3.961, "highest_filled_state_shares": {"O": 0.88, "Si": 0.0, "Hf": 0.03, "Lu": 0.09}, "lowest_empty_state_shares": {"O": 0.39, "Si": 0.0, "Hf": 0.61, "Lu": 0.0}, "threshold_shift_V": 0.047, "largest_force_left_eV_per_angstrom": 0.551, "dopants": {"Lu": {"effective_coordination_number": 5.7, "oxygen_bond_angstrom": 2.22, "share_of_its_oxygens_on_Si": 0.5, "share_of_its_oxygens_on_Hf": 0.67}}, "Si_O_Si_bridges": 44, "oxygens_on_one_Si": 8, "O_O_bonds": 0}, "structure_from_the_learned_potentials": {"cell_angstrom": [10.5, 10.5, 28.0], "elements": "O Si O Si O O O Si O O Si Si O O Si Si O Si O Si O O O O O O Si O O Si Si O Si O O O O O O O O O Si O Si Si Si Si O O O O O O O O Si Si O O O O Si Si O O Si O O O O Si O O Hf O Hf O O O O O O O Hf Hf O Hf O O O O O O O O O O O Hf O Hf O O O Hf Hf O Hf O Hf O O O O Hf O O O O O Hf Hf Hf O Hf O Hf O O O O O Hf Hf O Hf Hf Hf O Hf O Hf O O O Lu Lu Lu O O Lu O O", "tags": "1001101011100111000101100011100111001000000110010111100010001011001111101211211111111112221221112222222121112221222121212221111122212112222111221111111111", "positions_angstrom": [[9.995, 2.283, 11.364], [8.084, 5.656, 6.708], [2.458, 1.23, 7.904], [2.502, 3.341, 11.54], [3.971, 6.249, 10.064], [4.621, 7.228, 5.613], [2.542, 2.957, 9.968], [8.967, 0.831, 7.292], [3.86, 8.654, 11.446], [6.048, 7.676, 10.283], [4.807, 5.154, 12.699], [7.81, 8.662, 6.909], [7.625, 8.585, 8.542], [8.305, 6.7, 10.811], [3.313, 7.188, 11.252], [6.492, 9.069, 9.619], [8.011, 5.58, 8.336], [2.859, 3.557, 5.875], [8.404, 7.239, 6.381], [9.523, 4.023, 14.756], [5.014, 1.647, 7.35], [1.213, 4.288, 11.743], [0.119, 0.49, 13.063], [6.356, 9.006, 6.277], [0.539, 3.223, 8.072], [4.599, 8.04, 8.076], [6.529, 0.927, 11.437], [9.414, 4.505, 10.401], [0.569, 4.041, 15.329], [5.016, 5.669, 6.027], [3.93, 6.607, 8.502], [6.86, 9.907, 10.976], [1.232, 7.382, 9.332], [5.415, 5.09, 14.161], [9.648, 1.973, 6.343], [4.716, 5.544, 7.605], [1.423, 0.312, 10.763], [10.43, 6.488, 9.06], [6.643, 5.344, 5.943], [5.637, 10.237, 8.866], [2.336, 6.854, 8.26], [2.965, 3.714, 7.486], [6.07, 1.26, 8.497], [6.054, 5.393, 11.639], [6.809, 6.833, 11.448], [10.417, 3.417, 6.554], [4.815, 8.59, 6.547], [1.632, 0.47, 12.39], [9.85, 0.458, 8.586], [6.697, 7.578, 12.9], [9.495, 10.177, 10.896], [3.914, 3.835, 12.203], [1.724, 7.166, 10.868], [3.967, 4.629, 5.28], [7.546, 1.38, 7.85], [0.984, 8.976, 9.152], [9.45, 0.888, 11.99], [3.644, 0.997, 6.762], [3.87, 9.921, 6.332], [9.304, 4.615, 6.323], [5.369, 0.891, 12.562], [1.226, 3.705, 5.571], [9.021, 5.857, 9.613], [10.13, 3.864, 11.685], [8.76, 9.914, 6.504], [3.258, 1.998, 5.515], [0.204, 10.238, 9.788], [7.889, 1.224, 12.402], [6.233, 1.841, 10.078], [9.489, 4.224, 13.127], [2.276, 2.02, 12.49], [2.073, 2.758, 8.438], [8.622, 2.7, 15.213], [3.167, 9.083, 20.898], [8.219, 3.624, 17.242], [8.408, 7.753, 19.106], [1.415, 7.968, 21.184], [1.407, 7.76, 19.082], [4.73, 10.372, 18.668], [3.019, 2.392, 16.827], [10.127, 2.84, 17.388], [8.632, 5.236, 18.459], [6.537, 9.994, 17.085], [6.769, 2.145, 17.06], [3.106, 1.102, 18.528], [3.081, 6.486, 18.471], [8.435, 10.481, 18.635], [10.166, 0.055, 22.287], [8.414, 4.153, 22.713], [4.913, 4.152, 22.72], [5.078, 7.925, 15.147], [8.417, 1.347, 22.662], [1.417, 9.407, 22.71], [8.223, 9.913, 15.155], [3.008, 7.85, 17.064], [3.485, 4.864, 17.349], [10.164, 9.083, 20.897], [8.414, 9.405, 22.713], [4.914, 6.596, 22.663], [3.166, 5.303, 22.289], [10.162, 1.306, 20.702], [3.167, 0.052, 22.289], [1.412, 6.597, 22.656], [8.308, 2.487, 19.072], [1.411, 1.348, 22.659], [10.127, 1.198, 18.59], [10.11, 6.591, 18.598], [2.9, 10.33, 16.811], [6.665, 0.053, 22.289], [3.168, 3.833, 20.898], [8.413, 2.717, 21.187], [1.407, 10.478, 18.961], [6.661, 3.834, 20.899], [3.167, 1.306, 20.707], [4.916, 9.404, 22.716], [1.471, 3.701, 17.143], [6.66, 6.557, 20.707], [10.217, 7.855, 17.04], [6.662, 9.084, 20.897], [1.52, 2.54, 19.002], [10.165, 6.555, 20.702], [8.414, 7.968, 21.186], [6.664, 5.302, 22.291], [1.355, 9.149, 17.458], [4.976, 7.233, 18.871], [8.514, 9.21, 16.923], [7.285, 7.441, 16.807], [4.668, 9.252, 16.614], [1.418, 4.155, 22.712], [3.166, 6.556, 20.705], [4.918, 1.347, 22.665], [6.358, 4.8, 17.367], [8.416, 6.594, 22.657], [4.891, 3.409, 16.981], [6.866, 6.479, 18.491], [10.166, 3.831, 20.897], [4.915, 7.966, 21.188], [1.417, 2.717, 21.185], [10.166, 5.303, 22.286], [1.173, 5.351, 18.245], [6.574, 0.868, 18.641], [10.325, 10.423, 16.975], [4.914, 2.716, 21.189], [6.664, 1.308, 20.705], [8.596, 5.127, 15.549], [3.716, 6.386, 12.622], [6.734, 6.544, 14.89], [7.039, 1.135, 15.075], [4.87, 9.016, 13.26], [5.211, 2.66, 15.176], [4.867, 2.467, 18.885], [3.902, 1.544, 14.032], [2.702, 10.239, 13.334], [4.985, 10.475, 14.975]]}, "structure_after_r2SCAN": {"cell_angstrom": [10.5, 10.5, 28.0], "elements": "O Si O Si O O O Si O O Si Si O O Si Si O Si O Si O O O O O O Si O O Si Si O Si O O O O O O O O O Si O Si Si Si Si O O O O O O O O Si Si O O O O Si Si O O Si O O O O Si O O Hf O Hf O O O O O O O Hf Hf O Hf O O O O O O O O O O O Hf O Hf O O O Hf Hf O Hf O Hf O O O O Hf O O O O O Hf Hf Hf O Hf O Hf O O O O O Hf Hf O Hf Hf Hf O Hf O Hf O O O Lu Lu Lu O O Lu O O", "tags": "1001101011100111000101100011100111001000000110010111100010001011001111101211211111111112221221112222222121112221222121212221111122212112222111221111111111", "positions_angstrom": [[10.067, 2.271, 11.284], [8.084, 5.656, 6.708], [2.458, 1.23, 7.904], [2.479, 3.378, 11.522], [3.991, 6.277, 10.071], [4.621, 7.228, 5.613], [2.553, 2.944, 9.962], [8.967, 0.831, 7.292], [3.926, 8.746, 11.294], [6.093, 7.627, 10.251], [4.643, 5.258, 12.796], [7.81, 8.662, 6.909], [7.625, 8.585, 8.542], [8.307, 6.575, 10.851], [3.332, 7.286, 11.209], [6.479, 9.048, 9.602], [8.011, 5.58, 8.336], [2.859, 3.557, 5.875], [8.404, 7.239, 6.381], [9.358, 4.298, 14.387], [5.014, 1.647, 7.35], [1.17, 4.312, 11.665], [0.155, 0.52, 13.016], [6.356, 9.006, 6.277], [0.539, 3.223, 8.072], [4.599, 8.04, 8.076], [6.57, 0.93, 11.348], [9.437, 4.393, 10.145], [0.425, 4.308, 14.865], [5.016, 5.669, 6.027], [3.93, 6.607, 8.502], [6.917, 9.909, 10.917], [1.23, 7.386, 9.326], [5.032, 5.23, 14.377], [9.648, 1.973, 6.343], [4.716, 5.544, 7.605], [1.444, 0.367, 10.674], [10.43, 6.488, 9.06], [6.643, 5.344, 5.943], [5.637, 10.237, 8.866], [2.336, 6.854, 8.26], [2.965, 3.714, 7.486], [6.07, 1.26, 8.497], [6.046, 5.475, 11.941], [6.823, 6.858, 11.476], [10.417, 3.417, 6.554], [4.815, 8.59, 6.547], [1.649, 0.516, 12.282], [9.85, 0.458, 8.586], [6.727, 7.771, 12.817], [9.535, 10.15, 10.897], [3.826, 4.027, 12.114], [1.741, 7.216, 10.858], [3.967, 4.629, 5.28], [7.546, 1.38, 7.85], [0.984, 8.976, 9.152], [9.492, 0.906, 11.935], [3.644, 0.997, 6.762], [3.87, 9.921, 6.332], [9.304, 4.615, 6.323], [5.506, 0.902, 12.55], [1.226, 3.705, 5.571], [9.023, 5.838, 9.584], [10.112, 3.87, 11.491], [8.76, 9.914, 6.504], [3.258, 1.998, 5.515], [0.212, 10.24, 9.761], [7.938, 1.331, 12.249], [6.221, 1.873, 10.04], [9.287, 4.402, 12.767], [2.273, 2.058, 12.487], [2.073, 2.758, 8.438], [8.377, 3.049, 14.847], [2.914, 9.56, 20.399], [7.947, 3.988, 16.82], [8.179, 8.211, 18.638], [1.162, 8.446, 20.685], [1.138, 8.199, 18.608], [4.438, 10.821, 18.301], [2.783, 2.772, 16.275], [9.895, 3.319, 16.974], [8.364, 5.64, 18.053], [6.331, 10.011, 17.131], [6.438, 2.53, 16.538], [2.919, 1.593, 18.086], [2.784, 6.869, 17.991], [8.26, 10.994, 18.163], [9.912, 0.532, 21.788], [8.161, 4.63, 22.214], [4.66, 4.63, 22.221], [4.988, 8.119, 15.003], [8.164, 1.824, 22.163], [1.164, 9.884, 22.211], [7.773, 10.366, 14.829], [2.674, 8.214, 16.591], [3.207, 5.24, 16.883], [9.911, 9.56, 20.398], [8.161, 9.882, 22.214], [4.662, 7.073, 22.164], [2.913, 5.78, 21.79], [9.909, 1.783, 20.203], [2.914, 0.529, 21.79], [1.159, 7.074, 22.156], [8.008, 2.934, 18.59], [1.158, 1.826, 22.16], [9.93, 1.634, 18.092], [9.835, 7.017, 18.104], [2.707, 10.717, 16.346], [6.412, 0.53, 21.79], [2.914, 4.31, 20.399], [8.16, 3.194, 20.688], [1.181, 10.941, 18.48], [6.408, 4.311, 20.4], [2.914, 1.783, 20.208], [4.662, 9.881, 22.217], [1.267, 4.135, 16.685], [6.407, 7.034, 20.208], [9.998, 8.304, 16.577], [6.41, 9.562, 20.398], [1.322, 3.019, 18.514], [9.912, 7.032, 20.203], [8.161, 8.445, 20.687], [6.41, 5.779, 21.792], [1.104, 9.58, 17.001], [4.717, 7.697, 18.242], [8.288, 9.645, 16.523], [7.292, 7.758, 16.381], [4.508, 9.395, 16.467], [1.165, 4.632, 22.213], [2.913, 7.033, 20.206], [4.665, 1.824, 22.166], [6.16, 5.266, 16.785], [8.163, 7.071, 22.158], [4.683, 3.919, 16.235], [6.664, 6.9, 18.026], [9.913, 4.308, 20.398], [4.662, 8.443, 20.689], [1.164, 3.194, 20.686], [9.913, 5.78, 21.787], [0.91, 5.806, 17.732], [6.316, 1.288, 18.167], [10.128, 10.884, 16.465], [4.661, 3.193, 20.69], [6.41, 1.785, 20.206], [8.515, 5.466, 15.174], [3.677, 6.562, 12.629], [6.63, 6.723, 14.718], [6.688, 1.591, 14.394], [4.865, 9.274, 13.132], [4.799, 2.772, 14.632], [4.595, 2.934, 18.375], [3.248, 1.434, 14.568], [2.678, 10.214, 13.209], [4.893, 10.679, 14.93]]}, "run_times": ["melt and quench of 2 cells with the learned potential PET-MAD, 64 runs (154 atoms): 1,735 to 4,875 s each on 4 vCPUs (AMD EPYC, Intel Xeon).", "r²SCAN relaxation, 128 runs (154 atoms): 93 to 988 s each on 16 vCPUs (AMD EPYC, Intel Xeon).", "HSE06 single point, 4 runs (154 atoms): 385 to 633 s each on 16 vCPUs (AMD EPYC, Intel Xeon)."]}